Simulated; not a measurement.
{"material": "amorphous AlGaO₃ on 4H-SiC", "family": "amorphous insulators on GaN and silicon carbide", "design": {"channel": "4H-SiC", "host": "Al", "guest": "Ga", "share": 0.5, "nitrogen": 0}, "what": "one cell of amorphous AlGaO₃", "formula": "Al25Ga25O75", "method": "Quenched from the melt with the learned potential PET-MAD, which also gave the vibrations, and relaxed with its cell in r²SCAN (our DFT code). The gap with vibrations is from one snapshot, so its difference from the gap at rest is noisy. A gap is at Γ. It passes over one filled level for every 20 anions, and up to as many empty ones that are spread over fewer than ten atoms. The optical permittivity is from r²SCAN in VASP.", "check_against_measurements": {"summary": "Barriers for holes were compared with 18 photoemission values from three groups, mostly of simple oxides on GaN. A change of insulator within one group's values was 0.63 eV off, against 1.03 eV for predicting no change, but among the metal oxides alone it was hardly better than predicting no change. Barriers for electrons failed the same check (1.6 eV off, no better than no change), and oxynitrides, the interface's own dipole and the other properties are unchecked.", "properties": {"barrier for holes": {"bar": "missed, with an error in a change of 0.63 eV, where 0.5 was allowed and predicting no change gives 1.03", "least_change_taken_as_resolved": "0.65 eV"}}, "failed": {"barrier for electrons": "an error in a change of 1.63 eV, against a bar of 0.50 and 1.60 for predicting no change"}}, "known_limit": "Against 12 measured cases on GaN and SiC, ten of this method's conduction edges were within about 0.8 eV, as often high as low. MgO's was about 3 eV too low, and that of an oxide of Al and Ti 1.5 eV too high. So a change in the barrier for electrons between insulators was no better than predicting none.", "caveats": ["By our own rule, a cell is partly crystallised if its cations' strongest Bragg peak is over half a perfect crystal's. Glassy ones have 0.15 to 0.4 of it, and some lie between.", "The hybrid's gaps of these glasses can miss those of real films by about 2 eV either way. Silica's is 9.9 eV against a measured 8.9 (Afanas'ev and Stesmans, 2000), and MgO's barriers on GaN are 2.3 eV for holes and 0.1 for electrons, against a measured 1.2 and 2.8 (Supardan and colleagues, 2019)."], "quench_ps": 14.7, "partly_crystallised": false, "density_g_cm3": 3.503, "optical_permittivity_zz": 2.712, "gap_ev": {"r2scan": 3.258, "hse06": 4.384, "dielectric_dependent_pbe0": 6.306, "dielectric_dependent_pbe0_with_vibrations": 6.24}, "cations": {"Al": {"anions_around": 4.12, "median_bond_angstrom": 1.776}, "Ga": {"anions_around": 4.32, "median_bond_angstrom": 1.88}}, "largest_force_left_ev_angstrom": 0.044, "structure_from_learned_potential": {"lattice_angstrom": [[11.979, 0.0, 0.0], [0.0, 11.979, 0.0], [0.0, 0.0, 11.979]], "sites_fractional": [["Al", 0.5326, 0.1064, 0.3544], ["O", 0.6945, 0.2277, 0.8125], ["O", 0.623, 0.5742, 0.8127], ["O", 0.6214, 0.1132, 0.4734], ["Al", 0.5673, 0.6931, 0.7563], ["O", 0.0408, 0.7943, 0.2441], ["O", 0.7933, 0.2609, 0.5467], ["Al", 0.5424, 0.5835, 0.1731], ["O", 0.8392, 0.0567, 0.4294], ["Ga", 0.6542, 0.1292, 0.9188], ["Ga", 0.3147, 0.5846, 0.7198], ["O", 0.0495, 0.6936, 0.4603], ["O", 0.2418, 0.1816, 0.2417], ["Al", 0.5373, 0.2912, 0.1441], ["O", 0.1794, 0.3579, 0.8394], ["Ga", 0.1609, 0.942, 0.6058], ["O", 0.8517, 0.8352, 0.5506], ["O", 0.8588, 0.9039, 0.8082], ["O", 0.2417, 0.6498, 0.5987], ["O", 0.6314, 0.9875, 0.8444], ["O", 0.0519, 0.1204, 0.0967], ["Al", 0.9843, 0.0498, 0.4391], ["O", 0.1771, 0.9167, 0.045], ["Ga", 0.3342, 0.9202, 0.0361], ["O", 0.3957, 0.5914, 0.1778], ["Al", 0.9394, 0.2976, 0.5358], ["O", 0.6757, 0.4513, 0.3736], ["O", 0.732, 0.2305, 0.3067], ["Ga", 0.7874, 0.2488, 0.1588], ["O", 0.2508, 0.4303, 0.2136], ["Al", 0.7237, 0.9193, 0.7503], ["Ga", 0.9785, 0.6721, 0.3243], ["O", 0.8107, 0.1094, 0.9581], ["Al", 0.9717, 0.3944, 0.2827], ["Al", 0.1052, 0.8993, 0.3307], ["O", 0.3092, 0.51, 0.0058], ["Ga", 0.0586, 0.6554, 0.812], ["Al", 0.2531, 0.3892, 0.548], ["O", 0.931, 0.8908, 0.0604], ["O", 0.33, 0.4385, 0.6761], ["Al", 0.56, 0.9835, 0.5412], ["Ga", 0.0296, 0.374, 0.7916], ["Ga", 0.7034, 0.5848, 0.938], ["O", 0.4344, 0.6792, 0.6826], ["O", 0.0188, 0.6477, 0.6646], ["Al", 0.1513, 0.1579, 0.584], ["O", 0.2218, 0.0638, 0.5009], ["Al", 0.0959, 0.1548, 0.2306], ["O", 0.1332, 0.4633, 0.5211], ["Ga", 0.7501, 0.3349, 0.4166], ["O", 0.0473, 0.0398, 0.3067], ["O", 0.0567, 0.8652, 0.6938], ["O", 0.1686, 0.6705, 0.1015], ["O", 0.8976, 0.3549, 0.158], ["Ga", 0.0701, 0.8026, 0.0787], ["O", 0.627, 0.0332, 0.2618], ["Ga", 0.4908, 0.9281, 0.802], ["O", 0.3832, 0.2248, 0.8186], ["Al", 0.2933, 0.3132, 0.7561], ["O", 0.6125, 0.8637, 0.4634], ["O", 0.0298, 0.0402, 0.9043], ["O", 0.9815, 0.3467, 0.6591], ["Al", 0.3534, 0.7419, 0.5669], ["O", 0.3966, 0.7848, 0.0381], ["Al", 0.7593, 0.0832, 0.307], ["O", 0.9071, 0.3747, 0.4117], ["Ga", 0.7626, 0.1125, 0.5665], ["Al", 0.5947, 0.7764, 0.9929], ["O", 0.0243, 0.1774, 0.5055], ["O", 0.4468, 0.0136, 0.4292], ["O", 0.6039, 0.6528, 0.2853], ["O", 0.4756, 0.9419, 0.6542], ["O", 0.9367, 0.3065, 0.8967], ["O", 0.8363, 0.6428, 0.3316], ["O", 0.2456, 0.9061, 0.3248], ["O", 0.5216, 0.1179, 0.0014], ["O", 0.3981, 0.0116, 0.1468], ["O", 0.0801, 0.4469, 0.05], ["O", 0.0206, 0.5124, 0.8609], ["O", 0.74, 0.7439, 0.9421], ["O", 0.3765, 0.9821, 0.8921], ["Ga", 0.9288, 0.4236, 0.0074], ["Ga", 0.872, 0.8167, 0.9352], ["O", 0.6175, 0.8907, 0.0731], ["Ga", 0.1761, 0.4849, 0.9288], ["Ga", 0.9153, 0.0464, 0.0511], ["Ga", 0.986, 0.9993, 0.7623], ["O", 0.0783, 0.2923, 0.2888], ["O", 0.8415, 0.1005, 0.183], ["O", 0.8107, 0.5113, 0.0064], ["Ga", 0.9846, 0.7833, 0.5798], ["Ga", 0.7152, 0.783, 0.551], ["O", 0.2849, 0.8703, 0.5578], ["O", 0.6585, 0.6533, 0.494], ["O", 0.5253, 0.436, 0.164], ["O", 0.4792, 0.1942, 0.2473], ["O", 0.2133, 0.6129, 0.8335], ["O", 0.6696, 0.7865, 0.6996], ["O", 0.2242, 0.2696, 0.633], ["O", 0.6944, 0.9933, 0.6265], ["O", 0.395, 0.2935, 0.0885], ["Al", 0.353, 0.1593, 0.1505], ["Al", 0.3896, 0.1294, 0.9219], ["O", 0.0319, 0.5312, 0.2697], ["O", 0.6626, 0.2577, 0.0794], ["Ga", 0.5473, 0.734, 0.4056], ["O", 0.0496, 0.9192, 0.4762], ["Al", 0.3737, 0.4422, 0.1268], ["O", 0.4061, 0.7224, 0.4373], ["Al", 0.111, 0.5984, 0.5548], ["Al", 0.7119, 0.589, 0.3716], ["Ga", 0.8421, 0.2008, 0.8275], ["Al", 0.2277, 0.3179, 0.3064], ["O", 0.012, 0.7424, 0.9312], ["O", 0.8839, 0.1096, 0.7056], ["O", 0.3005, 0.3337, 0.426], ["O", 0.5231, 0.7872, 0.862], ["O", 0.2707, 0.1249, 0.0141], ["Al", 0.3113, 0.964, 0.4383], ["O", 0.1195, 0.0655, 0.6926], ["Ga", 0.3212, 0.6609, 0.0653], ["O", 0.5909, 0.6361, 0.0458], ["Ga", 0.5529, 0.0093, 0.1258], ["Al", 0.14, 0.0567, 0.9968], ["Ga", 0.1415, 0.5292, 0.1643]]}, "structure_after_r2scan": {"lattice_angstrom": [[12.116, -0.016, -0.281], [-0.016, 11.926, -0.062], [-0.281, -0.062, 11.874]], "sites_fractional": [["Al", 0.5306, 0.1035, 0.3567], ["O", 0.6898, 0.2297, 0.8135], ["O", 0.6261, 0.5744, 0.8123], ["O", 0.6171, 0.1166, 0.4796], ["Al", 0.5704, 0.6955, 0.7589], ["O", 0.0396, 0.7915, 0.2414], ["O", 0.7947, 0.2621, 0.5401], ["Al", 0.546, 0.5817, 0.171], ["O", 0.8341, 0.0547, 0.4281], ["Ga", 0.6497, 0.1429, 0.9289], ["Ga", 0.3155, 0.5897, 0.7267], ["O", 0.0503, 0.6957, 0.4561], ["O", 0.2456, 0.1805, 0.2443], ["Al", 0.5363, 0.287, 0.1423], ["O", 0.1754, 0.3546, 0.8382], ["Ga", 0.1592, 0.9424, 0.6087], ["O", 0.8515, 0.8346, 0.5461], ["O", 0.857, 0.9089, 0.8087], ["O", 0.2415, 0.6553, 0.6031], ["O", 0.6328, 0.9944, 0.8527], ["O", 0.0537, 0.1193, 0.1005], ["Al", 0.9779, 0.0479, 0.4369], ["O", 0.175, 0.9164, 0.0437], ["Ga", 0.3291, 0.9162, 0.031], ["O", 0.4017, 0.591, 0.1753], ["Al", 0.9379, 0.2971, 0.5301], ["O", 0.6773, 0.455, 0.3716], ["O", 0.73, 0.2292, 0.2956], ["Ga", 0.789, 0.2394, 0.1475], ["O", 0.2557, 0.4308, 0.2162], ["Al", 0.7191, 0.9257, 0.7573], ["Ga", 0.9768, 0.6689, 0.3181], ["O", 0.8127, 0.1246, 0.9678], ["Al", 0.9757, 0.3893, 0.279], ["Al", 0.1012, 0.8981, 0.3324], ["O", 0.3076, 0.5047, 0.0051], ["Ga", 0.0622, 0.6564, 0.8091], ["Al", 0.2573, 0.3919, 0.5479], ["O", 0.9356, 0.8913, 0.059], ["O", 0.3283, 0.442, 0.6837], ["Al", 0.5576, 0.9854, 0.5459], ["Ga", 0.0263, 0.3747, 0.7855], ["Ga", 0.709, 0.5811, 0.9401], ["O", 0.4346, 0.6821, 0.6884], ["O", 0.0225, 0.6467, 0.6589], ["Al", 0.1482, 0.1595, 0.5845], ["O", 0.2196, 0.0658, 0.5049], ["Al", 0.1008, 0.1528, 0.2368], ["O", 0.1433, 0.4688, 0.5068], ["Ga", 0.7506, 0.3352, 0.407], ["O", 0.0438, 0.0397, 0.3077], ["O", 0.055, 0.8664, 0.6945], ["O", 0.1688, 0.6668, 0.1035], ["O", 0.9017, 0.3431, 0.1519], ["Ga", 0.073, 0.8007, 0.0788], ["O", 0.6223, 0.0301, 0.2656], ["Ga", 0.4932, 0.9296, 0.8091], ["O", 0.3786, 0.2239, 0.8199], ["Al", 0.2895, 0.3158, 0.7587], ["O", 0.6063, 0.8647, 0.4676], ["O", 0.0253, 0.044, 0.9037], ["O", 0.9894, 0.3648, 0.6443], ["Al", 0.3528, 0.7445, 0.5704], ["O", 0.3853, 0.7796, 0.0261], ["Al", 0.7563, 0.0809, 0.3013], ["O", 0.9066, 0.3692, 0.4018], ["Ga", 0.7605, 0.1138, 0.5655], ["Al", 0.612, 0.7741, 0.9964], ["O", 0.0199, 0.1756, 0.5047], ["O", 0.4426, 0.016, 0.4319], ["O", 0.6026, 0.6564, 0.287], ["O", 0.4788, 0.9428, 0.6588], ["O", 0.9356, 0.3084, 0.8872], ["O", 0.8362, 0.6422, 0.329], ["O", 0.2394, 0.9093, 0.3274], ["O", 0.5157, 0.1151, 0.0034], ["O", 0.3961, 0.0074, 0.1461], ["O", 0.0822, 0.441, 0.0502], ["O", 0.0239, 0.5141, 0.8577], ["O", 0.7495, 0.7412, 0.9468], ["O", 0.3736, 0.9788, 0.8894], ["Ga", 0.9325, 0.4165, 0.0065], ["Ga", 0.8776, 0.8162, 0.9309], ["O", 0.6197, 0.8878, 0.0813], ["Ga", 0.1729, 0.4824, 0.9286], ["Ga", 0.9176, 0.0457, 0.0524], ["Ga", 0.9841, 0.0015, 0.7591], ["O", 0.086, 0.2925, 0.2923], ["O", 0.8389, 0.0916, 0.1825], ["O", 0.8168, 0.506, 0.0076], ["Ga", 0.9838, 0.782, 0.5755], ["Ga", 0.7148, 0.7894, 0.5562], ["O", 0.2829, 0.8729, 0.5615], ["O", 0.6628, 0.6555, 0.4968], ["O", 0.5278, 0.4331, 0.1616], ["O", 0.4808, 0.1927, 0.2474], ["O", 0.2142, 0.6155, 0.8368], ["O", 0.6703, 0.7898, 0.7044], ["O", 0.2214, 0.2738, 0.6306], ["O", 0.695, 0.9948, 0.6295], ["O", 0.3919, 0.2911, 0.0896], ["Al", 0.3518, 0.1568, 0.1516], ["Al", 0.3831, 0.1265, 0.9214], ["O", 0.0301, 0.5283, 0.2645], ["O", 0.6576, 0.2536, 0.0715], ["Ga", 0.5444, 0.7308, 0.4094], ["O", 0.046, 0.9189, 0.4759], ["Al", 0.3749, 0.4404, 0.1286], ["O", 0.4061, 0.7219, 0.4427], ["Al", 0.1139, 0.5999, 0.551], ["Al", 0.7139, 0.5934, 0.3731], ["Ga", 0.8358, 0.2, 0.8282], ["Al", 0.2348, 0.3189, 0.3094], ["O", 0.0143, 0.7423, 0.9283], ["O", 0.881, 0.1146, 0.7043], ["O", 0.3113, 0.3341, 0.4308], ["O", 0.5327, 0.7892, 0.8676], ["O", 0.2679, 0.1222, 0.0123], ["Al", 0.308, 0.9681, 0.4432], ["O", 0.1154, 0.0682, 0.6926], ["Ga", 0.3175, 0.6569, 0.0636], ["O", 0.6013, 0.6337, 0.0478], ["Ga", 0.5475, 0.0044, 0.1257], ["Al", 0.1365, 0.0569, 0.9987], ["Ga", 0.1429, 0.5268, 0.1673]]}, "run_times": ["r²SCAN and HSE06 on the channel's crystal in our DFT code (8 atoms): 8 s on 16 vCPUs (Intel Xeon).", "melt, quench and vibrations of the glass with PET-MAD, 6 runs (125 atoms): 2,563 to 3,198 s each on 4 vCPUs (AMD EPYC).", "r²SCAN relaxation of the glass in our DFT code, 6 runs (125 atoms): 83 to 258 s each on 16 vCPUs (AMD EPYC).", "levels of the glass in our DFT code, once with HSE06 and twice with dielectric-dependent PBE0, 6 runs (125 atoms): 264 to 330 s each on 16 vCPUs (AMD EPYC).", "melt and quench of the insulator on the channel with PET-MAD, 10 runs (295 atoms): 912 to 1,939 s each on 16 vCPUs (AMD EPYC, Intel Xeon).", "r²SCAN relaxation of the stack in our DFT code, 10 runs (391 atoms): 160 to 506 s each on 16 vCPUs (AMD EPYC, Intel Xeon)."]}